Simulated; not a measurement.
{"formula": "Cu2Au3Ga", "space_group": "Cmmm", "property": "Bader charges", "method": {"name": "r²SCAN, with Bader's analysis of the density", "program": "our DFT code", "known_error": "In our tests on over 100 crystals, our DFT code's and VASP's mean charges of an element differed by 0.01 e in the median, and by about 0.3 e at most, in perchlorates, where our DFT code's match a calculation with all the electrons."}, "notes": ["A Bader charge is not an oxidation state: in a salt it's usually smaller, and in an alloy it also counts how the atoms share the space.", "Our own script averages the atoms' charges, and gives any maximum of the density on a bond between two like atoms of a non-metal or metalloid to those atoms.", "Electrons between the atoms, as in an electride, count as an atom's unless the density has a maximum there.", "The values leave out spin–orbit coupling."], "structure": {"cell": {"a": 4.34, "b": 13.092, "c": 6.396}, "sites": [["Cu", "2a", 0, 0, 0], ["Cu", "2d", 0, 0, 0.5], ["Cu", "4i", 0, 0.3315, 0], ["Au", "4l", 0, 0.5, 0.2373], ["Au", "8n", 0, 0.167, 0.2482], ["Ga", "4j", 0, 0.3428, 0.5]], "relaxed_in": "r²SCAN", "starting_structure": "a calculated one from the Alexandria database"}, "values": {"mean_charges_e": {"Cu": 0.37, "Au": -0.49, "Ga": 0.73}, "mean_basin_volumes_Å3": {"Cu": 11.1, "Au": 18.9, "Ga": 12.0}}, "ground_state": {"method": "r²SCAN", "program": "our DFT code", "energy_above_hull_meV_per_atom": 43, "magnetic_order": "none"}, "run_times": {"this_property": ["Our DFT code, r²SCAN single point with Bader charges (12 atoms, 480 k-points): 79 s on 4 vCPUs (Intel Xeon)."]}}